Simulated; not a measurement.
{"formula": "Ca2ZnO3", "space_group": "Cmc2_1", "property": "band gap under pressure", "method": {"name": "r²SCAN, from cells of slightly less and more volume with the shape and atoms relaxed, at 0 K", "program": "dft", "known_error": "In our tests of r²SCAN on nine mostly stiff crystals without moments, the gap's dE/d ln V was on average 1.0 eV from the measured one and its dE/dP 7 meV per GPa, though a soft crystal's error per GPa can be many times that."}, "notes": ["The remaining notes are on the crystal's structure and ground state.", "The gap in r²SCAN is typically 20 to 30% too narrow, by our tests."], "structure": {"cell": {"a": 11.246, "b": 6.483, "c": 4.83}, "sites": [["Ca", "8b", 0.1601, 0.1772, 0], ["Zn", "4a", 0, 0.3382, 0.4701], ["O", "4a", 0, 0.3683, 0.051], ["O", "8b", 0.1536, 0.1766, 0.5095]], "relaxed_in": "r²SCAN", "starting_structure": "a calculated one from the Alexandria database"}, "values": {"gap_slope_with_pressure_meV_per_GPa": 17.5, "gap_slope_with_log_volume_eV": -1.74, "least_direct_gap_slope_with_log_volume_eV": -4.44, "hydrostatic_bulk_modulus_GPa": 99.6}, "ground_state": {"method": "r²SCAN", "program": "dft", "energy_above_hull_meV_per_atom": 100, "band_gap_eV": 2.97, "magnetic_order": "none"}, "notes_on_the_results": {"notes": ["With 2% less and more volume (steps of 0.02 in ln V), and the shape and atoms relaxed, the pressure changes by +2.08 and −1.90 GPa, which is a bulk modulus of 99.6 GPa. Each 1% of volume changes a by 0.32%, b by 0.19% and c by 0.49%.", "The r²SCAN gap changes by +35 meV when squeezed and by −35 meV when stretched, so dE/d ln V is −1.74 eV and dE/dP is 17.5 meV per GPa.", "The least direct gap changes by +91 meV when squeezed and by −87 meV when stretched, so its dE/d ln V is −4.44 eV and its dE/dP is 44.6 meV per GPa."]}, "run_times": {"this_property": ["r²SCAN relaxation in a fixed cell, 8 runs (12 atoms, 252 k-points): from 9 s (1 step) to 20 s (4 steps) on 16 vCPUs (AMD EPYC), summing to 2.1 min.", "r²SCAN single point with band energies, 3 runs (12 atoms, 48 k-points, bands at 50 k-points): 19 to 20 s each on 4 vCPUs (AMD EPYC), summing to 58 s.", "Together these used 37 vCPU-minutes."]}}